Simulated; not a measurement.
{"formula": "Ba2SiS8O28", "space_group": "P2_1/c", "property": "band gap", "method": {"name": "HSE06, without phonons or spin–orbit coupling, but for the values that name the coupling", "program": "dft"}, "structure": {"cell": {"a": 7.335, "b": 13.597, "c": 13.617, "beta": 114.26}, "sites": [["Ba", "4e", 0.3476, 0.1396, 0.659], ["Si", "2a", 0, 0, 0], ["S", "4e", 0.1222, 0.7082, 0.5812], ["S", "4e", 0.19, 0.5323, 0.892], ["S", "4e", 0.2565, 0.0753, 0.2231], ["S", "4e", 0.2594, 0.1413, 0.9406], ["O", "4e", 0.0217, 0.0497, 0.6573], ["O", "4e", 0.0385, 0.7129, 0.0074], ["O", "4e", 0.0359, 0.1812, 0.8655], ["O", "4e", 0.0812, 0.0188, 0.1404], ["O", "4e", 0.1284, 0.6146, 0.5232], ["O", "4e", 0.2103, 0.0726, 0.3253], ["O", "4e", 0.2188, 0.0562, 0.0004], ["O", "4e", 0.2439, 0.1776, 0.1963], ["O", "4e", 0.2678, 0.0055, 0.4999], ["O", "4e", 0.3103, 0.6049, 0.8695], ["O", "4e", 0.3053, 0.7238, 0.6725], ["O", "4e", 0.3345, 0.1087, 0.8652], ["O", "4e", 0.3657, 0.2172, 0.0141], ["O", "4e", 0.4409, 0.0262, 0.243]], "relaxed_in": "r²SCAN", "starting_structure": "a guess, made by putting other elements into another crystal's structure, and relaxing or resizing it with learned potentials"}, "values": {"band_gap_eV": 7.14, "gap_type": "direct", "valence_top_at": "Γ", "conduction_bottom_at": "Γ", "least_direct_gap_eV": 7.14, "band_gap_with_spin_orbit_eV": 7.14}, "ground_state": {"method": "r²SCAN", "program": "dft", "energy_above_hull_meV_per_atom": 0, "band_gap_eV": 5.94, "magnetic_order": "none"}, "notes_on_the_results": {"notes": ["Spin–orbit coupling doesn't change the gap in r²SCAN on this structure, and so is taken not to change HSE06's."], "on_the_method": {"known_error": "In our tests on 19 crystals other than halides to which it gave over 6 eV, HSE06 missed the measured gap, mostly an edge of absorption, by 0.65 eV on average, and was usually too narrow."}}, "run_times": {"this_property": ["HSE06 single point with band energies (78 atoms, 4 k-points, bands at 6 k-points): 1.7 min on 32 vCPUs (Intel Xeon).", "r²SCAN+SOC single point with band energies (78 atoms, 12 k-points, with a search for the band edges over many further k-points): 3.8 min on 16 vCPUs (Intel Xeon).", "Together these used 1.9 vCPU-hours.", "Of these, the runs added for a study of the band edges with spin–orbit coupling (methods run: r²SCAN+SOC) used 60 vCPU-minutes.", "A calculation may also rest on runs that weren't added for it."]}}